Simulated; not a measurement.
{"formula": "KFeCl2F", "space_group": "P4/mmm", "property": "altermagnetism and spin splitting", "method": {"name": "r²SCAN+U (U = 2.5 eV on Fe)", "program": "dft", "known_error": "Its classing of a given order agreed with a second analysis for all 137 antiferromagnets in our tests, so it is as sure as the calculated order and structure."}, "notes": ["The remaining notes are on the crystal's structure and ground state.", "In our tests on five chlorides and bromides, the gap in r²SCAN with a U was up to 1.5 eV too narrow. We have tested no fluoride, whose gap may be several eV too narrow.", "r²SCAN+U can choose the wrong magnetic order, or give one to a crystal that really has none."], "values": {"is_altermagnet": false, "largest_spin_moment_within_a_sphere_μB": 3.38}, "structure": {"cell": {"a": 5.097, "c": 3.967}, "sites": [["K", "1a", 0, 0, 0], ["Fe", "1d", 0.5, 0.5, 0.5], ["Cl", "2e", 0, 0.5, 0.5], ["F", "1c", 0.5, 0.5, 0]], "relaxed_in": "r²SCAN+U (U = 2.5 eV on Fe)", "starting_structure": "a calculated one from the Alexandria database"}, "ground_state": {"method": "r²SCAN+U", "program": "dft", "energy_above_hull_meV_per_atom": 0, "magnetic_order": "antiferromagnetic"}, "notes_on_the_results": {"notes": ["In the calculated order, spins are opposed in all of the Fe–Fe pairs at 3.97 Å and in all at 5.10 Å. The real crystal's pattern can be another.", "It isn't an altermagnet, since a translation takes one spin's atoms to the other's, which makes the two spins' bands the same at every k-point. None of the orders that were searched is one."]}}